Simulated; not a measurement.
{"formula": "Ba2YV2F11", "space_group": "P3_2", "property": "Bader charges", "method": {"name": "r²SCAN+U (U = 1 eV on V), with Bader's analysis of the density", "program": "our DFT code", "known_error": "In our tests on over 100 crystals, our DFT code's and VASP's mean charges of an element differed by 0.01 e in the median, and by about 0.3 e at most, in perchlorates, where our DFT code's match a calculation with all the electrons."}, "notes": ["A Bader charge is not an oxidation state: in a salt it's usually smaller, and in an alloy it also counts how the atoms share the space.", "Our own script averages the atoms' charges, and gives any maximum of the density on a bond between two like atoms of a non-metal or metalloid to those atoms.", "The remaining notes are on the crystal's structure and ground state.", "In our tests on five chlorides and bromides, the gap in r²SCAN with a U was up to 1.5 eV too narrow. We have tested no fluoride, whose gap may be several eV too narrow.", "r²SCAN+U can choose the wrong magnetic order, or give one to a crystal that really has none."], "caution": "The crystal's structure or ground state is in some doubt; see the notes after the results.", "values": {"mean_charges_e": {"Ba": 1.74, "Y": 2.38, "V": 1.61, "F": -0.83}, "mean_basin_volumes_Å3": {"Ba": 23.8, "Y": 12.3, "V": 10.7, "F": 14.2}}, "structure": {"cell": {"a": 7.802, "c": 13.522}, "sites": [["Ba", "3a", 0.0085, 0.1254, 0], ["Ba", "3a", 0.5079, 0.224, 0.79], ["Y", "3a", 0.2258, 0.5594, 0.223], ["V", "3a", 0.0549, 0.4293, 0.7356], ["V", "3a", 0.3277, 0.2807, 0.5658], ["F", "3a", 0.0299, 0.4159, 0.1039], ["F", "3a", 0.0439, 0.1449, 0.5076], ["F", "3a", 0.0576, 0.4965, 0.5856], ["F", "3a", 0.0716, 0.79, 0.0371], ["F", "3a", 0.1121, 0.5102, 0.8875], ["F", "3a", 0.2362, -0.0204, 0.6122], ["F", "3a", 0.2839, 0.5991, 0.3951], ["F", "3a", 0.3249, 0.1723, 0.1117], ["F", "3a", 0.3591, 0.369, 0.9268], ["F", "3a", 0.4326, 0.3257, 0.4225], ["F", "3a", 0.6019, 0.3427, 0.6087]], "relaxed_in": "r²SCAN+U (U = 1 eV on V)", "starting_structure": "a calculated one from the Materials Project"}, "ground_state": {"method": "r²SCAN+U", "program": "our DFT code", "energy_above_hull_meV_per_atom": 83, "magnetic_order": "ferrimagnetic"}, "notes_on_the_results": {"notes": ["The remaining notes are on the crystal's structure and ground state.", "The crystal's relaxation moved far from the starting structure.", "Its opposed V moments are equal, as in an antiferromagnet, and it counts as ferrimagnetic only because no symmetry relates their sites."]}, "run_times": {"this_property": ["Our DFT code, r²SCAN+U single point with Bader charges (48 atoms, 72 k-points, spin-polarised): 10 min on 16 vCPUs (Intel Xeon)."]}}